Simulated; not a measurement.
{"formula": "CsCrSnS4", "space_group": "Pm", "property": "effective masses", "method": {"name": "r²SCAN+rVV10 without spin–orbit coupling or phonons, as the bare bands' conductivity masses, averaged over each edge's carriers at 300 K", "program": "The DFT code and BoltzTraP2 26.3.1", "known_error": "We have no test on magnets, whose masses depend strongly on the functional."}, "notes": ["A carrier's mass is the harmonic mean over directions.", "The distance to the next band is the least at one k-point, among the states within 0.1 eV of the edge.", "The moments are held in their order, which a real crystal may have lost at 300 K. Another order, even of nearly the same energy, can halve or double a heavy mass.", "Values are capped at 50 mₑ. A heavier mass is only rough, and the interpolation's noise can make it far too light.", "The remaining notes are on the crystal's structure and ground state.", "Without a U, the gap in r²SCAN+rVV10 of a compound with moments on an open d shell can be several times too narrow.", "r²SCAN+rVV10 can choose the wrong magnetic order, or give one to a crystal that really has none."], "structure": {"cell": {"a": 6.187, "b": 3.676, "c": 8.484, "beta": 104.72}, "sites": [["Cs", "1a", 0, 0, 0], ["Cr", "1a", 0.1292, 0, 0.5045], ["Sn", "1b", 0.6297, 0.5, 0.5033], ["S", "1a", 0.5097, 0, 0.6763], ["S", "1a", 0.7479, 0, 0.331], ["S", "1b", 0.0345, 0.5, 0.6648], ["S", "1b", 0.226, 0.5, 0.344]], "relaxed_in": "r²SCAN+rVV10", "starting_structure": "a calculated one, made by putting other elements into a structure from the Materials Project or the Crystallography Open Database and relaxing it with the learned potential PET-OMat"}, "values": {"electron_mass_mₑ": 0.7, "electron_masses_by_direction_mₑ": {"along a": 0.4, "along b": 0.59, "normal to the ab plane": 6.5}, "electron_density_of_states_mass_mₑ": 1.0, "effective_density_of_conduction_states_at_300_K_per_cm3": 2.6e+19, "distance_to_the_next_conduction_band_of_its_spin_eV": 0.95, "hole_mass_mₑ": 1.5, "hole_masses_by_direction_mₑ": {"along b": 0.53, "along a": 6.0, "normal to the ab plane": "over 50"}, "hole_density_of_states_mass_mₑ": 3.6, "effective_density_of_valence_states_at_300_K_per_cm3": 1.7e+20, "distance_to_the_next_valence_band_of_its_spin_eV": 0.02}, "ground_state": {"method": "r²SCAN+rVV10", "program": "dft", "energy_above_hull_meV_per_atom": 0, "magnetic_order": "antiferromagnetic"}, "notes_on_the_results": {"notes": ["Holes: 0.53 mₑ along b, 6.01 along a and over 220 normal to the ab plane, with a harmonic mean of 1.47. Their density-of-states mass, with all bands and valleys, is 3.64 mₑ. At the edge's own wavevector, the next band of its spin lies 0.18 eV lower. Among the states within 0.1 eV of the edge, that vertical distance falls to about 0.02 eV.", "The magnetic cell is twice as large as the crystal's primitive cell. That folds the bands, so the next band can be the same one, brought from another wavevector."]}, "run_times": {"this_property": ["r²SCAN+rVV10 single point with band energies, 5 runs (14 atoms, 108 k-points, spin-polarised): from 53 s (bands at 46 k-points) to 3.0 min (bands at 320 k-points) on 16 vCPUs (Intel Xeon), summing to 8.2 min.", "BoltzTraP2, band interpolation and Boltzmann transport (14 atoms, 14 bands, 544 irreducible k-points): 6 s on 4 vCPUs (AMD EPYC).", "Together these used 2.2 vCPU-hours."]}}